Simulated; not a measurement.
{"formula": "BiPdSbO6", "space_group": "P-31c", "property": "elastic stiffness", "method": {"name": "r²SCAN, from the stresses under strains of about 1% with the atoms relaxed, at 0 K", "program": "dft", "known_error": "In our tests of r²SCAN on semiconductors and insulators without moments, the bulk modulus was typically 6% from the measured one (167 crystals), and the shear modulus 4%, mostly too high (57)."}, "notes": ["The constants are the independent ones, in Voigt's notation, with x along a and y in the plane of a and b.", "The first three moduli are a polycrystal's, as Hill's means of Reuss's and Voigt's bounds, and they give the sound speeds and the Debye temperature. The hydrostatic bulk modulus is a single crystal's, in the limit of zero pressure. The minimum conductivity is Cahill's estimate of what vibrations alone would carry in the same solid fully disordered, at high temperature, and isn't the crystal's.", "An elastically stable crystal can still have unstable vibrations.", "The values leave out spin–orbit coupling.", "The remaining notes are on the crystal's structure and ground state.", "In our tests on compounds of Rh, Ir, Pd, Pt or Au with oxygen or a halogen, the gap in r²SCAN was typically 30 to 50% narrower than HSE06's, which may itself be too wide."], "structure": {"cell": {"a": 5.239, "c": 9.979}, "sites": [["Bi", "2b", 0, 0, 0], ["Pd", "2c", "1/3", "2/3", 0.25], ["Sb", "2d", "2/3", "1/3", 0.25], ["O", "12i", 0.0008, 0.3648, 0.6404]], "relaxed_in": "r²SCAN", "starting_structure": "a calculated one from the Alexandria database"}, "values": {"bulk_modulus_GPa": 151, "shear_modulus_GPa": 66.0, "young_modulus_GPa": 173, "poisson_ratio": 0.31, "elastically_stable": true, "elastic_constants_GPa": {"C11": 273, "C12": 132, "C13": 109, "C33": 169, "C44": 75.1, "C15": 15.9}, "density_g_per_cm3": 7.46, "hydrostatic_bulk_modulus_GPa": 145, "bulk_modulus_bounds_GPa": [145, 157], "shear_modulus_bounds_GPa": [63.5, 68.6], "universal_anisotropy_index": 0.48, "bulk_over_shear_modulus": 2.29, "young_moduli_along_x_y_z_GPa": [179, 179, 111], "linear_compressibilities_along_x_y_z_per_TPa": [1.34, 1.34, 4.2], "longitudinal_sound_speed_km_per_s": 5.66, "transverse_sound_speed_km_per_s": 2.97, "mean_sound_speed_km_per_s": 3.33, "debye_temperature_K": 419, "minimum_lattice_thermal_conductivity_W_per_m_K": 1.2}, "ground_state": {"method": "r²SCAN", "program": "dft", "energy_above_hull_meV_per_atom": 0, "magnetic_order": "none"}, "run_times": {"this_property": ["r²SCAN relaxation in a fixed cell for the elastic constants, 5 runs (18 atoms, 75 k-points): from 7 s (1 step) to 15 s (5 steps) on 16 vCPUs, summing to 61 s."]}}